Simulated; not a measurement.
{"fragment": "Al(CH3)2Cl2", "formula": "AlC2H6Cl2", "face": "D0₂₃-ZrAl₃(110)", "about": "Part of a network of reactions for the thermal atomic layer deposition of ZrAl3 on itself. The slab was cut from the crystal at rev-vdW-DF2's lattice (a = 4.007, c = 17.296 Å), and is 8.6 Å thick, with its lowest 57% of atoms held and Al outermost. In rev-vdW-DF2 it had the lowest surface energy of 26 endings of 5 low-index faces that aren't polar, each in its smallest cell, at chemical potentials midway between those of the film's equilibria with its two neighbouring solids. In rev-vdW-DF2's tests of this slab with Cl, CO and an adatom, a finer k-mesh than the energies' moved an energy of adsorption by up to 0.03 eV (1.9%), a wider cell (where the site was the same) by 0.01 eV (0.7%), and more held layers by 0.05 eV (3.6%), where the percentages are of those energies' mean size. The film is taken to be this form of the crystal, though it may grow in another, or be amorphous.", "method": "Plane-wave PAW DFT. rev-vdW-DF2 made the structures and vibrations, from starts that learned potentials proposed, and r²SCAN+rVV10, optB88-vdW and RPBE are single points on those structures. optB88-vdW is close kin to rev-vdW-DF2, so their agreement shows little, and RPBE has no dispersion, so it binds large fragments too weakly. A star marks what is adsorbed. Each fragment is alone in its cell on a clean face, where a film that grows is crowded and rough. Energies are electronic, with no zero-point energy unless they say so. The slab is Al66Zr18, with its lowest 48 atoms held, in a cell of 1.47 nm² by 27.5 Å, with a dipole correction. Its k-mesh is 2×2 shifted for structures and 3×3 shifted for energies, which are extrapolated from a Gaussian smearing of 0.2 eV. Each energy had a search for lower electronic states. rev-vdW-DF2's also tested for a magnet, and the other methods have spin only where it found one. Free molecules and solids were relaxed in rev-vdW-DF2 too, in cells and meshes of their own, and each method has one cutoff for them and the slab. Atoms count as bonded within 1.22 times the sum of their covalent radii plus 0.1 Å, and hollows of different stacking aren't told apart. Wavenumbers are with the slab held still, so by the reduced mass the stretch of a bond to one of its atoms is too low, by up to about half where that atom is much the lighter.", "search": "The learned potential PET-MAD relaxed 112 starts, which were made by docking it at random sites. It then tried 96 changes to the lowest. Another learned potential relaxed 144 more starts. DFT relaxed 3 of the proposed structures.", "known_errors": ["Against 9 binding energies of H, O and small molecules on Ru, Rh and Ir, derived from measurements, the mean absolute error was 0.33 eV (29% of the mean size) in rev-vdW-DF2, 0.49 (43%) in r²SCAN+rVV10, 0.33 (29%) in optB88-vdW and 0.29 (25%) in RPBE. In rev-vdW-DF2, all of them were too strong. RPBE's error is mostly that of NH₃ and two alkanes, which it binds too weakly or not at all. In rev-vdW-DF2, 7 differences between them of over 0.2 eV (0.61 on average) were 25% off, and 100% had the right sign. So rev-vdW-DF2 missed our pass mark (0.2 eV and 25%, with differences under 50% off and 85% right in sign). Trends between faces are barely tested. No measured case had a halogen, a precursor or a large ligand, or was on Mo or a compound.", "In all 26 whole reactions that were checked against tabulated enthalpies (of metal halides, carbonyls and RuO₄), all four methods put the way from the gaseous precursor to the film too far uphill, by a mean 1.6 to 1.9 eV a molecule (47% to 57% of the mean size). Their spread doesn't show this error, and how it's shared among the steps is unknown.", "A random 75 early fragments were searched again, about three times as hard and from another seed. In rev-vdW-DF2 that found a state over 0.1 eV lower (3% of a mean formation energy) in 6 of them, by at most 0.8 eV. The larger ones among them had had about 50 to 65 starts on PET-MAD, where later ones have 112."], "first_starts_that_became_something_else_on_PET-MAD": {"Al(CH3)2Cl* + Cl*": 48, "Al(CH3)Cl2* + CH3*": 5, "Al(CH3)Cl* + CH3* + Cl*": 1}, "formation_energy_eV": {"reaction": "Al(solid) + 2 CH4(g) + 2 HCl(g) → Al(CH3)2Cl2* + 2 H2(g)", "rev-vdW-DF2": -2.75, "r²SCAN+rVV10": -2.82, "optB88-vdW": -3.14, "RPBE": -1.72, "range": "1.42 eV, 54% of their mean size (0.39 eV without RPBE)", "signs": "agree"}, "in_rev-vdW-DF2": {"bonded": "Cl to 1 Al (×2)", "bonds_to_the_slab_Å": {"Cl10–Al(s)": [2.4], "Cl11–Al(s)": [2.4]}, "own_bonds_Å": {"Al1–C2": 1.95, "Al1–C6": 1.95, "Al1–Cl10": 2.32, "Al1–Cl11": 2.32}, "bader_charge_e": -0.94, "bader_charges_e": {"Al1": 2.29, "C2": -0.71, "C6": -0.72, "Cl10": -0.88, "Cl11": -0.88}, "work_function_eV": {"clean": 4.21, "with_it": 4.38}, "largest_move_of_a_slab_atom_Å": 0.1, "structure_Å": "Al1 0.00 0.00 3.63; C2 -0.62 0.62 5.37; H3 0.21 1.04 5.96; H4 -1.04 -0.21 5.96; H5 -1.39 1.39 5.28; C6 1.36 -1.36 3.27; H7 1.08 -2.33 3.70; H8 2.34 -1.07 3.70; H9 1.50 -1.50 2.19; Cl10 0.57 1.91 2.45; Cl11 -1.91 -0.58 2.45; Al(s) 0.42 1.58 0.08; Al(s) -1.56 -0.43 0.08"}, "run_times": ["a search for a fragment's poses with the learned potential PET-MAD (95 atoms): 989 s on 16 vCPUs (Intel Xeon).", "relaxations with a learned potential, and not DFT (95 atoms): 25 s on one shared H100.", "rev-vdW-DF2 relaxation of a slab, 4 runs (84 to 95 atoms): 34 to 583 s each on 16 vCPUs (AMD EPYC, Intel Xeon).", "rev-vdW-DF2 single point on a slab, with a search for lower electronic states, 3 runs (84 to 95 atoms): 20 to 343 s each on 16 vCPUs (AMD EPYC).", "r²SCAN+rVV10 single point on a slab, with a search for lower electronic states, 2 runs (84 to 95 atoms): 112 to 142 s each on 16 vCPUs (AMD EPYC).", "optB88-vdW single point on a slab, with a search for lower electronic states, 2 runs (84 to 95 atoms): 53 to 71 s each on 16 vCPUs (AMD EPYC).", "RPBE single point on a slab, with a search for lower electronic states, 2 runs (84 to 95 atoms): 30 to 46 s each on 16 vCPUs (AMD EPYC, Intel Xeon).", "rev-vdW-DF2 force constants of an adsorbate by finite differences in the DFT code, 2 runs (95 atoms): 506 to 1,448 s each on 16 vCPUs (AMD EPYC, Intel Xeon)."]}